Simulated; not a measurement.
{"material": "amorphous Si₀.₈B₀.₂O₁.₉ on InGaAs₂", "family": "amorphous insulators on silicon, germanium and other cubic channels", "design": {"channel": "InGaAs2", "host": "Si", "guest": "B", "share": 0.2, "nitrogen": 0}, "what": "one cell of amorphous Si₀.₈B₀.₂O₁.₉", "formula": "B8O76Si32", "method": "Quenched from the melt with the learned potential PET-MAD, which also gave the vibrations, and relaxed with its cell in r²SCAN (our DFT code). The gap with vibrations is from one snapshot, so its difference from the gap at rest is noisy. A gap is at Γ. It passes over one filled level for every 20 anions, and up to as many empty ones that are spread over fewer than ten atoms. The optical permittivity is from r²SCAN in VASP.", "check_against_measurements": {"summary": "This method failed its check, against internal photoemission from one group on 12 channels and photoemission from seven groups on silicon. Between channels, a change in the insulator's conduction edge over the channel's valence edge was 0.68 eV off (root mean square), where 0.5 was allowed and predicting no change gives 0.70. A change of insulator was 0.69 eV off for electrons, against 0.64, and 0.87 for holes, against 0.92. Without silica, both were about twice as far off as predicting no change. Against internal photoemission, the conduction edges of insulators other than silica lay 0.5 eV too low on silicon, on average, and 0.5 eV too high on germanium. Barriers for holes were 0.7 eV too high on average, and Al₂O₃'s and HfO₂'s on silicon 0.9 to 2.3 eV too high. Nine of the alloy channels weren't compared, SiGe among them. The channel's gap, which the barrier for electrons subtracts, is unchecked, as are the density, the permittivity and the bonds.", "properties": {}}, "caveats": ["By our own rule, a cell is partly crystallised if its cations' strongest Bragg peak is over half a perfect crystal's. Glassy ones have 0.15 to 0.4 of it, and some lie between.", "The hybrid's gaps of these glasses can miss those of real films by about 2 eV either way. Silica's is 9.9 eV against a measured 8.9 (Afanas'ev and Stesmans, 2000)."], "quench_ps": 13.8, "partly_crystallised": false, "density_g_cm3": 2.164, "optical_permittivity_zz": 2.126, "gap_ev": {"r2scan": 6.415, "hse06": 7.517, "dielectric_dependent_pbe0": 10.596, "dielectric_dependent_pbe0_with_vibrations": 10.126}, "cations": {"B": {"anions_around": 3.0, "median_bond_angstrom": 1.371}, "Si": {"anions_around": 4.0, "median_bond_angstrom": 1.622}}, "largest_force_left_ev_angstrom": 0.056, "structure_from_learned_potential": {"lattice_angstrom": [[11.893, 0.0, 0.0], [0.0, 11.893, 0.0], [0.0, 0.0, 11.893]], "sites_fractional": [["O", 0.7297, 0.2134, 0.7418], ["Si", 0.8065, 0.2622, 0.4469], ["O", 0.9534, 0.0801, 0.2723], ["Si", 0.0567, 0.2821, 0.7863], ["Si", 0.1587, 0.7031, 0.2332], ["O", 0.0408, 0.479, 0.3661], ["O", 0.4392, 0.444, 0.6815], ["Si", 0.5486, 0.5875, 0.3453], ["B", 0.1283, 0.941, 0.5505], ["O", 0.5507, 0.3428, 0.8503], ["O", 0.6805, 0.6341, 0.7436], ["O", 0.5734, 0.8258, 0.7212], ["O", 0.331, 0.5357, 0.5462], ["O", 0.4215, 0.5607, 0.029], ["Si", 0.6547, 0.3766, 0.9335], ["O", 0.9825, 0.9, 0.7872], ["O", 0.8764, 0.9501, 0.0258], ["Si", 0.8266, 0.9058, 0.147], ["O", 0.0897, 0.0109, 0.151], ["O", 0.4125, 0.9664, 0.6716], ["O", 0.4736, 0.6402, 0.6404], ["Si", 0.6513, 0.1703, 0.6409], ["O", 0.1489, 0.8505, 0.481], ["Si", 0.1302, 0.4928, 0.1021], ["O", 0.9386, 0.2491, 0.4803], ["O", 0.3232, 0.1645, 0.0067], ["Si", 0.785, 0.5293, 0.4251], ["B", 0.415, 0.5421, 0.6265], ["O", 0.2968, 0.3307, 0.8796], ["Si", 0.36, 0.4486, 0.445], ["O", 0.0014, 0.4984, 0.1482], ["B", 0.6896, 0.5218, 0.7681], ["Si", 0.2928, 0.3719, 0.2296], ["O", 0.8316, 0.968, 0.648], ["O", 0.3546, 0.3164, 0.4812], ["Si", 0.8181, 0.2152, 0.843], ["O", 0.2794, 0.2492, 0.2838], ["O", 0.4856, 0.4836, 0.4072], ["O", 0.17, 0.8051, 0.1447], ["O", 0.6565, 0.4451, 0.6875], ["Si", 0.292, 0.9895, 0.7272], ["O", 0.7528, 0.9924, 0.2226], ["Si", 0.8251, 0.0618, 0.3185], ["O", 0.1428, 0.4903, 0.9689], ["Si", 0.0621, 0.2707, 0.5343], ["O", 0.2997, 0.1108, 0.7912], ["Si", 0.8292, 0.8348, 0.9634], ["Si", 0.0003, 0.766, 0.8139], ["O", 0.2322, 0.7278, 0.3446], ["O", 0.0538, 0.6052, 0.5233], ["O", 0.9426, 0.8893, 0.2196], ["O", 0.3448, 0.8294, 0.4727], ["Si", 0.4968, 0.4828, 0.113], ["Si", 0.3781, 0.0235, 0.2945], ["O", 0.3617, 0.1011, 0.4072], ["O", 0.1201, 0.4038, 0.7774], ["O", 0.0873, 0.4061, 0.5407], ["O", 0.7171, 0.4853, 0.874], ["O", 0.7818, 0.1896, 0.3333], ["Si", 0.8608, 0.9652, 0.7807], ["O", 0.2618, 0.8928, 0.8178], ["O", 0.5516, 0.8776, 0.5138], ["O", 0.0296, 0.6798, 0.2692], ["O", 0.8481, 0.5582, 0.307], ["O", 0.1892, 0.3789, 0.1443], ["O", 0.7646, 0.7976, 0.0829], ["O", 0.2584, 0.9588, 0.2773], ["O", 0.13, 0.7442, 0.8458], ["O", 0.285, 0.9779, 0.0584], ["Si", 0.557, 0.6929, 0.7375], ["Si", 0.9773, 0.5544, 0.2708], ["Si", 0.5455, 0.368, 0.716], ["O", 0.3043, 0.5439, 0.8361], ["O", 0.5508, 0.56, 0.2119], ["O", 0.9205, 0.741, 0.9235], ["O", 0.8646, 0.0866, 0.8426], ["O", 0.3074, 0.7383, 0.9348], ["O", 0.6671, 0.5908, 0.409], ["B", 0.2325, 0.7933, 0.8661], ["Si", 0.2008, 0.9347, 0.1556], ["Si", 0.5378, 0.9289, 0.6393], ["Si", 0.9434, 0.6705, 0.5734], ["O", 0.2811, 0.4613, 0.3345], ["O", 0.9618, 0.6879, 0.7083], ["O", 0.9269, 0.2953, 0.8253], ["O", 0.5995, 0.4168, 0.0509], ["O", 0.1626, 0.2049, 0.4684], ["O", 0.497, 0.7117, 0.3634], ["O", 0.9112, 0.7943, 0.5238], ["O", 0.8279, 0.9861, 0.432], ["O", 0.4033, 0.0893, 0.1758], ["O", 0.8435, 0.5831, 0.5368], ["O", 0.7718, 0.8834, 0.8488], ["Si", 0.8988, 0.9307, 0.5341], ["B", 0.0615, 0.4983, 0.4776], ["B", 0.998, 0.9927, 0.215], ["Si", 0.3812, 0.6255, 0.9164], ["O", 0.6146, 0.0405, 0.6518], ["O", 0.201, 0.9864, 0.6262], ["O", 0.7451, 0.2727, 0.946], ["O", 0.7224, 0.1983, 0.5309], ["O", 0.1238, 0.204, 0.8782], ["O", 0.4123, 0.3909, 0.1681], ["O", 0.7757, 0.3938, 0.4363], ["Si", 0.2612, 0.1984, 0.8893], ["B", 0.3397, 0.0784, 0.0792], ["O", 0.1998, 0.5956, 0.1601], ["O", 0.061, 0.2257, 0.6627], ["B", 0.2416, 0.8027, 0.4322], ["Si", 0.2178, 0.4423, 0.8647], ["Si", 0.2879, 0.2164, 0.4154], ["Si", 0.4689, 0.8329, 0.416], ["O", 0.4723, 0.929, 0.3182], ["O", 0.5416, 0.252, 0.6459], ["O", 0.023, 0.9864, 0.5421], ["O", 0.496, 0.6622, 0.8546]]}, "structure_after_r2scan": {"lattice_angstrom": [[12.134, -0.117, -0.131], [-0.117, 11.598, -0.279], [-0.131, -0.279, 12.014]], "sites_fractional": [["O", 0.7423, 0.2402, 0.7299], ["Si", 0.8057, 0.2521, 0.4446], ["O", 0.9506, 0.0748, 0.2705], ["Si", 0.0579, 0.2766, 0.786], ["Si", 0.1556, 0.6962, 0.2372], ["O", 0.0417, 0.4624, 0.3626], ["O", 0.4372, 0.4494, 0.6776], ["Si", 0.5501, 0.5855, 0.3472], ["B", 0.1311, 0.9416, 0.553], ["O", 0.5497, 0.3452, 0.84], ["O", 0.6721, 0.6567, 0.7654], ["O", 0.5611, 0.8454, 0.7385], ["O", 0.3344, 0.5475, 0.5447], ["O", 0.4174, 0.5641, 0.0331], ["Si", 0.6477, 0.3831, 0.9309], ["O", 0.9835, 0.9121, 0.7869], ["O", 0.8755, 0.9505, 0.0215], ["Si", 0.8317, 0.8939, 0.1362], ["O", 0.0955, 0.0108, 0.1635], ["O", 0.4142, 0.9862, 0.6637], ["O", 0.4726, 0.6515, 0.6513], ["Si", 0.6588, 0.1801, 0.6378], ["O", 0.1552, 0.8548, 0.4762], ["Si", 0.1256, 0.4811, 0.1011], ["O", 0.9355, 0.2391, 0.478], ["O", 0.3129, 0.1611, 0.0167], ["Si", 0.7862, 0.5223, 0.421], ["B", 0.4149, 0.5508, 0.628], ["O", 0.2947, 0.3326, 0.8958], ["Si", 0.3589, 0.4557, 0.4425], ["O", 0.0003, 0.4835, 0.147], ["B", 0.6804, 0.5409, 0.7814], ["Si", 0.288, 0.3679, 0.2262], ["O", 0.8356, 0.965, 0.6414], ["O", 0.3435, 0.3242, 0.4814], ["Si", 0.8184, 0.2274, 0.8392], ["O", 0.2695, 0.2468, 0.2842], ["O", 0.4846, 0.4845, 0.4093], ["O", 0.1595, 0.7963, 0.1489], ["O", 0.6503, 0.4655, 0.6936], ["Si", 0.2996, 0.9913, 0.7277], ["O", 0.7564, 0.9721, 0.2184], ["Si", 0.8264, 0.0498, 0.3145], ["O", 0.1379, 0.4868, 0.9697], ["Si", 0.0575, 0.2625, 0.5341], ["O", 0.3033, 0.1131, 0.7996], ["Si", 0.836, 0.8302, 0.95], ["Si", 0.009, 0.7762, 0.8069], ["O", 0.2351, 0.7243, 0.3443], ["O", 0.0541, 0.602, 0.5156], ["O", 0.9472, 0.8793, 0.2063], ["O", 0.3488, 0.833, 0.4733], ["Si", 0.4877, 0.4797, 0.112], ["Si", 0.3797, 0.0225, 0.2976], ["O", 0.3574, 0.1057, 0.4079], ["O", 0.1276, 0.3972, 0.7754], ["O", 0.0825, 0.4016, 0.5412], ["O", 0.7048, 0.5009, 0.8843], ["O", 0.7788, 0.1779, 0.329], ["Si", 0.8599, 0.9665, 0.7743], ["O", 0.2914, 0.8869, 0.8122], ["O", 0.5534, 0.8826, 0.5251], ["O", 0.0312, 0.6689, 0.2758], ["O", 0.8523, 0.543, 0.3068], ["O", 0.1859, 0.3669, 0.1389], ["O", 0.7747, 0.7829, 0.0627], ["O", 0.2658, 0.9481, 0.2775], ["O", 0.1367, 0.7625, 0.8388], ["O", 0.2767, 0.9697, 0.0617], ["Si", 0.5493, 0.7093, 0.7538], ["Si", 0.9785, 0.5396, 0.2713], ["Si", 0.5452, 0.3783, 0.7099], ["O", 0.3016, 0.5451, 0.8416], ["O", 0.5446, 0.5566, 0.2144], ["O", 0.9326, 0.7432, 0.9116], ["O", 0.8487, 0.0917, 0.8372], ["O", 0.3012, 0.7429, 0.9451], ["O", 0.6719, 0.5843, 0.4012], ["B", 0.2421, 0.7994, 0.8657], ["Si", 0.1992, 0.9275, 0.1599], ["Si", 0.5374, 0.9417, 0.6483], ["Si", 0.9484, 0.6688, 0.5666], ["O", 0.2833, 0.4651, 0.3304], ["O", 0.972, 0.6941, 0.6991], ["O", 0.9346, 0.2977, 0.8318], ["O", 0.5862, 0.4134, 0.0465], ["O", 0.1579, 0.1985, 0.4682], ["O", 0.5046, 0.7137, 0.3709], ["O", 0.9175, 0.7907, 0.5145], ["O", 0.8356, 0.9791, 0.4271], ["O", 0.3998, 0.0853, 0.1795], ["O", 0.8463, 0.5797, 0.5331], ["O", 0.7787, 0.8762, 0.8373], ["Si", 0.9045, 0.9293, 0.5302], ["B", 0.0603, 0.4896, 0.4738], ["B", 0.0003, 0.9875, 0.2142], ["Si", 0.3775, 0.6314, 0.9248], ["O", 0.6213, 0.0513, 0.6674], ["O", 0.1998, 0.9833, 0.6369], ["O", 0.7428, 0.2845, 0.9389], ["O", 0.725, 0.1852, 0.5252], ["O", 0.1238, 0.1987, 0.8757], ["O", 0.4031, 0.386, 0.1625], ["O", 0.7734, 0.3851, 0.4364], ["Si", 0.258, 0.1972, 0.8987], ["B", 0.3323, 0.0735, 0.085], ["O", 0.1962, 0.586, 0.1636], ["O", 0.0528, 0.219, 0.6605], ["B", 0.2464, 0.8048, 0.4312], ["Si", 0.2173, 0.4418, 0.8699], ["Si", 0.2789, 0.2178, 0.4146], ["Si", 0.472, 0.8378, 0.4233], ["O", 0.4758, 0.9341, 0.3283], ["O", 0.5521, 0.2623, 0.6317], ["O", 0.0274, 0.9863, 0.5442], ["O", 0.4877, 0.6748, 0.8655]]}, "run_times": ["r²SCAN and HSE06 on the channel's crystal in our DFT code (8 atoms): 279 s on 16 vCPUs (AMD EPYC).", "melt, quench and vibrations of the glass with PET-MAD, 6 runs (116 atoms): 1,017 to 2,958 s each on 4 vCPUs (AMD EPYC, Intel Xeon).", "r²SCAN relaxation of the glass in our DFT code, 6 runs (116 atoms): 87 to 425 s each on 16 vCPUs (AMD EPYC, Intel Xeon).", "levels of the glass in our DFT code, once with HSE06 and twice with dielectric-dependent PBE0, 6 runs (116 atoms): 215 to 599 s each on 16 vCPUs (AMD EPYC, Intel Xeon).", "melt and quench of the insulator on the channel with PET-MAD, 10 runs (274 atoms): 664 to 2,406 s each on 16 vCPUs (AMD EPYC, Intel Xeon).", "r²SCAN relaxation of the stack in our DFT code, 10 runs (274 atoms): 222 to 612 s each on 16 vCPUs (AMD EPYC, Intel Xeon)."]}